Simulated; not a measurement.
{"formula": "VRh3Pt2", "space_group": "Cmmm", "property": "Bader charges", "method": {"name": "r²SCAN, with Bader's analysis of the density", "program": "our DFT code", "known_error": "In our tests on over 100 crystals, our DFT code's and VASP's mean charges of an element differed by 0.01 e in the median, and by about 0.3 e at most, in perchlorates, where our DFT code's match a calculation with all the electrons."}, "notes": ["Sites are numbered by element in the order of the structure's list, and are given only where an element's atoms differ by 0.05 e or more.", "A Bader charge is not an oxidation state: in a salt it's usually smaller, and in an alloy it also counts how the atoms share the space.", "Our own script averages the atoms' charges, and gives any maximum of the density on a bond between two like atoms of a non-metal or metalloid to those atoms.", "Electrons between the atoms, as in an electride, count as an atom's unless the density has a maximum there.", "The values leave out spin–orbit coupling."], "values": {"mean_charges_e": {"V": 1.29, "Rh": -0.2, "Pt": -0.35}, "charges_of_unlike_sites_e": {"Rh1": -0.11, "Rh2": -0.24, "Pt1": -0.66, "Pt2": -0.27, "Pt3": -0.24}, "mean_basin_volumes_Å3": {"V": 8.9, "Rh": 14.5, "Pt": 16.2}}, "structure": {"cell": {"a": 3.865, "b": 11.582, "c": 7.568}, "sites": [["V", "4i", 0, 0.1582, 0], ["Rh", "4k", 0, 0, 0.2424], ["Rh", "8n", 0, 0.3283, 0.2287], ["Pt", "2b", 0.5, 0, 0], ["Pt", "2c", 0.5, 0, 0.5], ["Pt", "4j", 0, 0.1692, 0.5]], "relaxed_in": "r²SCAN", "starting_structure": "a calculated one from the Alexandria database"}, "ground_state": {"method": "r²SCAN", "program": "our DFT code", "energy_above_hull_meV_per_atom": 61, "magnetic_order": "none"}, "run_times": {"this_property": ["Our DFT code, r²SCAN single point with Bader charges (12 atoms, 540 k-points): 25 s on 16 vCPUs (Intel Xeon)."]}}